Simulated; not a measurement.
{"formula": "BaPd(IO3)4", "space_group": "P1", "property": "the gap in a hybrid made for molecules, with unscreened exchange at long range", "method": {"name": "a long-range corrected hybrid, starting from the crystal as relaxed in r²SCAN", "program": "dft", "settings": {"hybrid": "CAM-B3LYP"}, "run_in": "CAM-B3LYP", "as_run": ["The DFT code calculated the crystal as relaxed in r²SCAN, with no atom moved, in CAM-B3LYP, which has 19% exact exchange at short range and 65% at long range, with parameters fitted to molecules."], "in_general": "CAM-B3LYP (Yanai et al., 2004) and LC-ωPBE (Vydrov and Scuseria, 2006) lack a crystal's screening. Spin–orbit coupling and zero-point motion are left out. Allowing for those, in our tests CAM-B3LYP's gaps were 1 to 3 eV too wide in semiconductors and main-group oxides, and LC-ωPBE's 4 to 5, reaching 5 and 7 with partly filled d shells. CAM-B3LYP was within about 1 eV in alkali halides and alkaline-earth fluorides. The DFT code gives the levels and the moments. Our own scripts find the band edges, taking levels between the k-mesh's points from a like hybrid of shorter range."}, "notes": ["The DFT code calculated the crystal as relaxed in r²SCAN, with no atom moved, in CAM-B3LYP, which has 19% exact exchange at short range and 65% at long range, with parameters fitted to molecules."], "values": {"band_gap_by_CAM-B3LYP_in_eV": 7.2}, "structure": {"cell": {"a": 5.835, "b": 7.374, "c": 8.109, "alpha": 105.35, "beta": 94.36, "gamma": 112.66}, "sites": [["Ba", "1a", 0.0008, 0.0003, 0.0003], ["Pd", "1a", 0.2191, 0.9977, 0.4747], ["I", "1a", 0.3011, 0.6928, 0.6898], ["I", "1a", 0.3075, 0.6432, 0.1739], ["I", "1a", 0.6111, 0.3441, 0.848], ["I", "1a", 0.6823, 0.308, 0.3425], ["O", "1a", 0.0326, 0.3955, 0.0943], ["O", "1a", 0.0801, 0.7809, 0.5928], ["O", "1a", 0.111, 0.7894, 0.2356], ["O", "1a", 0.1692, 0.697, 0.8862], ["O", "1a", 0.2919, 0.2109, 0.7066], ["O", "1a", 0.3401, 0.2131, 0.3528], ["O", "1a", 0.424, 0.6436, 0.3865], ["O", "1a", 0.483, 0.3109, 0.0417], ["O", "1a", 0.5765, 0.9396, 0.774], ["O", "1a", 0.6306, 0.6018, 0.8781], ["O", "1a", 0.688, 0.0639, 0.2283], ["O", "1a", 0.8121, 0.3393, 0.5637]], "relaxed_in": "r²SCAN", "starting_structure": "a measured one from the Crystallography Open Database"}, "notes_on_the_results": {"notes": ["Band gap (CAM-B3LYP): 7.20 eV, indirect, from the zone-boundary point k = (0, 0, 0.5) to the zone-boundary point k = (0.5, 0, −0.5). The least direct gap is 7.24 eV, at the zone-boundary point k = (0.5, 0, −0.5). r²SCAN's own gap is 2.35 eV, and its least direct gap is 2.41 eV. Here k is in the reciprocal axes of the conventional cell."]}, "run_times": {"this_calculation": ["CAM-B3LYP single point (18 atoms, 36 k-points): 3.0 min on 16 vCPUs (AMD EPYC).", "The DFT code, double-range-separated hybrid single point with band energies (18 atoms, 36 k-points, bands at 7 k-points): 2.7 min on 16 vCPUs (AMD EPYC).", "Together these used 92 vCPU-minutes."]}}